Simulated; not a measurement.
{"formula": "CsNaPdH2", "space_group": "I4mm", "property": "effective masses", "method": {"name": "r²SCAN without spin–orbit coupling or phonons, as the bare bands' conductivity masses, averaged over each edge's carriers at 300 K", "program": "The DFT code and BoltzTraP2 26.3.1", "known_error": "In our tests against HSE06 with spin–orbit coupling, r²SCAN's mean masses were 8% off for the electrons of 12 semiconductors and 13% off for the holes of nine, which were mostly too light."}, "notes": ["A carrier's mass is the harmonic mean over directions.", "The distance to the next band is the least at one k-point, among the states within 0.1 eV of the edge.", "Values are capped at 50 mₑ. A heavier mass is only rough, and the interpolation's noise can make it far too light.", "Coordinates of k are in the reciprocal axes of the conventional cell."], "values": {"electron_mass_mₑ": 0.4, "electron_masses_by_direction_mₑ": {"in the ab plane": 0.27, "along c": 7.0}, "electron_density_of_states_mass_mₑ": 1.9, "effective_density_of_conduction_states_at_300_K_per_cm3": 6.8e+19, "conduction_bottom_at": "near k = (0.49, 0, 0.03)", "distance_to_the_next_conduction_band_eV": 1.5, "hole_mass_mₑ": 0.7, "hole_masses_by_direction_mₑ": {"in the ab plane": 0.47, "along c": "over 50"}, "hole_density_of_states_mass_mₑ": 1.9, "effective_density_of_valence_states_at_300_K_per_cm3": 6.6e+19, "valence_top_at": "zone-boundary point k = (0.5, 0.5, 0)", "distance_to_the_next_valence_band_eV": 0.97}, "structure": {"cell": {"a": 3.94, "c": 14.491}, "sites": [["Cs", "2a", 0, 0, 0], ["Na", "2a", 0, 0, 0.2448], ["Pd", "2a", 0, 0, 0.6762], ["H", "2a", 0, 0, 0.56], ["H", "2a", 0, 0, 0.7909]], "relaxed_in": "r²SCAN", "starting_structure": "a calculated one from the Open Quantum Materials Database"}, "ground_state": {"method": "r²SCAN", "program": "dft", "energy_above_hull_meV_per_atom": 81, "magnetic_order": "none"}, "notes_on_the_results": {"notes": ["Holes, whose edge lies at the zone-boundary point k = (0.5, 0.5, 0): 0.47 mₑ in the ab plane and 3600 along c, with a harmonic mean of 0.70. Their density-of-states mass, with all bands and valleys, is 1.91 mₑ. At the edge's own wavevector, the next band lies 1.04 eV lower. Among the states within 0.1 eV of the edge, that vertical distance falls to about 0.97 eV.", "The remaining notes are on the crystal's structure and ground state.", "At its size, the gap in r²SCAN is typically 20 to 40% too narrow, by our tests, and can be under half the real one."]}, "run_times": {"this_property": ["r²SCAN single point with band energies, 7 runs (5 atoms, 243 k-points): from 8 s (bands at 1 k-point) to 27 s (bands at 320 k-points) on 4 vCPUs (Intel Xeon), summing to 2.0 min.", "BoltzTraP2, band interpolation and Boltzmann transport (5 atoms, 2 bands, 674 irreducible k-points): 28 s on 4 vCPUs (AMD EPYC).", "Together these used 9.9 vCPU-minutes."]}}